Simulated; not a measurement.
{"series": "Core levels after a step on bare Co(0001): first L is adsorbed alone; and in this step it breaks at its C–H bond", "what_changes": "the ligand L", "about": "These values are gathered from the members' own records, and the series may have further members that aren't given here. A pair of members is compared in the methods that have both. The methods disagree on it if two put it in opposite orders, each by more than any stated margin, and it's otherwise too close to tell if one is within that margin. Signs are counted likewise. A percentage is null where the mean size is within the margin. Agreement between methods doesn't show that they're right.", "quantities": [{"quantity": "C 1s binding energy from the Fermi level, in eV", "methods_and_checks": ["Plane-wave PAW DFT in VASP 6.6.1, as the difference of total energies with and without a core hole, corrected on a surface for the hole's periodic images. Each functional takes the same structure, which r²SCAN+rVV10 in our DFT code relaxed, mostly from a learned potential's proposal. Each element's binding energies are tied to one measured line, so the functionals' agreement on their size shows little, and it's their changes between members that test them. The runs have a frozen core, and on our test molecules r²SCAN's 2p shifts of Al, Si, P and S were on average 6 to 7% larger than all-electron PySCF's, by up to 0.6 eV, and some metals' were off by as large a share or more. A small shift whose initial- and final-state parts nearly cancel can be off by a larger one. A member with unlike atoms of an element gives the sort that its note names. Unless the quantity names an element, that atom can be of another element from one member to the next, as the one that binds comes first. Outside metals each face has its own zero, its vacuum level, so a change of binding energy between faces includes that of their potentials, and spectra wouldn't show it as it stands. Members can differ in their site and coverage, and their own records have the known errors."], "members": [{"member": "NMe₂", "note": "1s of C in C2H5N, bonded to 2 H and N, and to 2 Co of the surface; its sort is unchecked against measurements", "r²SCAN": 284.76, "RPBE": 284.89, "PBEsol": 284.99}, {"member": "OMe", "note": "1s of C in CH2O, bonded to 2 H and O, and to Co of the surface", "r²SCAN": 284.45, "RPBE": 284.59, "PBEsol": 284.69}], "agreement": {"margin": 0.1, "all methods": {"on_each_member's_sign": {"agree": 2, "disagree": 0}, "on_each_pair's_order": {"agree": 1, "disagree": 0}}, "RPBE against r²SCAN": {"on_each_member's_sign": {"agree": 2, "disagree": 0}, "on_each_pair's_order": {"agree": 1, "disagree": 0}, "mean_difference": 0.135, "mean_absolute_difference_as_percent_of_the_mean_size": 0.0, "mean_absolute_difference_in_changes_between_members_as_percent_of_their_mean_size": 3.2}, "PBEsol against r²SCAN": {"on_each_member's_sign": {"agree": 2, "disagree": 0}, "on_each_pair's_order": {"agree": 1, "disagree": 0}, "mean_difference": 0.235, "mean_absolute_difference_as_percent_of_the_mean_size": 0.1, "mean_absolute_difference_in_changes_between_members_as_percent_of_their_mean_size": 3.2}}}, {"quantity": "shift from the substrate's own line, of a surface atom that the species has changed, in eV", "methods_and_checks": ["Plane-wave PAW DFT in VASP 6.6.1, as the difference of total energies with and without a core hole, corrected on a surface for the hole's periodic images. Each functional takes the same structure, which r²SCAN+rVV10 in our DFT code relaxed, mostly from a learned potential's proposal. Each element's binding energies are tied to one measured line, so the functionals' agreement on their size shows little, and it's their changes between members that test them. The runs have a frozen core, and on our test molecules r²SCAN's 2p shifts of Al, Si, P and S were on average 6 to 7% larger than all-electron PySCF's, by up to 0.6 eV, and some metals' were off by as large a share or more. A small shift whose initial- and final-state parts nearly cancel can be off by a larger one. A member with unlike atoms of an element gives the sort that its note names. Unless the quantity names an element, that atom can be of another element from one member to the next, as the one that binds comes first. Outside metals each face has its own zero, its vacuum level, so a change of binding energy between faces includes that of their potentials, and spectra wouldn't show it as it stands. Members can differ in their site and coverage, and their own records have the known errors."], "members": [{"member": "NMe₂", "note": "2p3/2 of surface Co bonded to 9 Co, and to N and C of the species; its own record has a doubt; its sort is unchecked against measurements", "r²SCAN": 0.04, "RPBE": 0.05, "PBEsol": 0.04}, {"member": "OMe", "note": "2p3/2 of surface Co bonded to 9 Co, and to C and O of the species; its own record has a doubt", "r²SCAN": 0.0, "RPBE": -0.01, "PBEsol": -0.03}], "agreement": {"margin": 0.1, "all methods": {"on_each_member's_sign": {"agree": 0, "disagree": 0, "too_close_to_tell": 2}, "on_each_pair's_order": {"agree": 0, "disagree": 0, "too_close_to_tell": 1}}, "RPBE against r²SCAN": {"on_each_member's_sign": {"agree": 0, "disagree": 0, "too_close_to_tell": 2}, "on_each_pair's_order": {"agree": 0, "disagree": 0, "too_close_to_tell": 1}, "mean_difference": 0.0, "mean_absolute_difference_as_percent_of_the_mean_size": null, "mean_absolute_difference_in_changes_between_members_as_percent_of_their_mean_size": null}, "PBEsol against r²SCAN": {"on_each_member's_sign": {"agree": 0, "disagree": 0, "too_close_to_tell": 2}, "on_each_pair's_order": {"agree": 0, "disagree": 0, "too_close_to_tell": 1}, "mean_difference": -0.015, "mean_absolute_difference_as_percent_of_the_mean_size": null, "mean_absolute_difference_in_changes_between_members_as_percent_of_their_mean_size": null}}}]}